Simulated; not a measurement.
{"formula": "AgHg2AlTe4", "space_group": "I-42m", "property": "point defect", "of": {"defect": "Li on Hg's site"}, "method": {"name": "HSE06 supercell at one k-point, with the atoms held where r²SCAN+rVV10 left them after a search in PBEsol, and corrected for its size", "program": "VASP 6.6.1, with our DFT code for the band gap and the permittivities, and pydefect 0.10.1 for the correction", "known_error": "Only two deep acceptors' levels were checked, which were 0.06 and 0.13 eV deeper than measured."}, "notes": ["Charges from +1 to −1 were calculated, in a supercell of 48 atoms whose images lie 11.9 Å apart. There, at one mean-value k-point, away from Γ, VASP relaxed seven defect structures with PBEsol, and then, with r²SCAN+rVV10, the best at each charge that the defect held. A relaxation stops, often at its first step in the second functional, once it is predicted to gain under 4 meV more in the first or 8 meV in the second, and that gain is counted. One that runs out of steps may have up to 50 meV left. The size correction (after Kumagai and Oba) uses a static permittivity of 14.5 to 18.3 by axis.", "Only the nearest neighbours are listed, so longer bonds may be left out.", "A shallow level's depth isn't the hybrid's own, since the model takes its mass and permittivity from the study in r²SCAN.", "The remaining notes are on the crystal's structure and ground state.", "The ground state's two gaps alone don't show whether spin–orbit coupling has inverted the bands.", "r²SCAN+rVV10 puts Cu's and Ag's filled d levels too high, so such a compound's gap is typically 0.6 to 1.1 eV too narrow, and can close.", "With spin–orbit coupling a gap in r²SCAN+rVV10 is usually too narrow, unless the bands are inverted, so it needn't be nearer the real one than the gap without."], "caution": "Some of these results are doubtful; see the notes after them.", "structure": {"cell": {"a": 6.433, "c": 12.531}, "sites": [["Ag", "2a", 0, 0, 0], ["Hg", "4d", 0, 0.5, 0.25], ["Al", "2b", 0, 0, 0.5], ["Te", "8i", 0.2401, 0.2401, 0.3834]], "relaxed_in": "r²SCAN+rVV10", "starting_structure": "a calculated one from the Alexandria database"}, "values": {"host_band_gap_eV": 0.97, "stable_charges": [0, -1], "transition_levels": [{"charges": "0/-1", "above_valence_band_eV": 0.02, "below_conduction_band_eV": 0.95, "kind": "shallow acceptor"}]}, "ground_state": {"method": "r²SCAN+rVV10", "program": "our DFT code", "energy_above_hull_meV_per_atom": 2, "magnetic_order": "none"}, "notes_on_the_results": {"notes": ["VASP then ran HSE06 on two of the defect's structures and on the perfect cell, with the atoms held. Those are the states that were stable in r²SCAN or might become so, and the hybrid hasn't tested any other charge. The valence-band top is the perfect cell's highest level, moved by r²SCAN's step from its k-point to the true top, and the gap of 1.0 eV is HSE06's by our DFT code. These values leave out spin–orbit coupling, which narrows the ground state's gap by 0.21 eV.", "As the Fermi level rises through the gap, the defect's charge goes from 0 to −1. (0/−1) is shallow: no deeper state of its hole was found, and a hydrogen-like model with a calculated band mass of 0.48 free-electron masses binds it by roughly 0.023 eV. No positive state was found to be stable in the gap.", "Counting from the valence-band top, the study from r²SCAN+rVV10's energies, in the same gap, has (0/−1) shallow, about 0.023 eV from the valence-band top by a hydrogen-like model.", "At a charge of −1, it has 4 Te at 2.72 Å, where Hg had 4 Te at 2.82 Å.", "In HSE06 some of the charge is in a band at a charge of 0, so that state is left out.", "These further numbers aren't settled. A state at a charge of 0 isn't counted, since some of the charge is in a band. If it is counted, then by HSE06's own states, at 0 and −1, (0/−1) lies 0.02 eV above the valence-band top. The energy of so spread a hole depends on the cell. At its one k-point, the perfect crystal's highest filled level lies 0.15 eV below the valence-band top, and the hole gains up to 0.08 eV by exchange with itself."]}, "run_times": {"this_property": ["Our DFT code, r²SCAN single point, 2 runs (8 atoms): 5 s (32 k-points) and 15 s (147 k-points) on 4 vCPUs (AMD EPYC).", "Our DFT code, r²SCAN single point with band energies, 3 runs (8 atoms): from 11 s (75 k-points, bands at 4 k-points) to 24 s (5×5×5 k-mesh, bands at 61 k-points) on 4 vCPUs (AMD EPYC), summing to 50 s.", "Our DFT code, HSE06 single point with band energies (8 atoms, 75 k-points, bands at 2 k-points): 68 s on 16 vCPUs (AMD EPYC).", "Our DFT code, HSE06 single point (8 atoms, 75 k-points): 53 s on 16 vCPUs (AMD EPYC).", "Our DFT code, r²SCAN DFPT Γ-point phonons, permittivity and Born charges with their ground state (8 atoms, 147 k-points, further k-points of its own for the field's response): 84 s on 16 vCPUs (AMD EPYC).", "pydefect, finite-size charge corrections, 7 runs: 2 to 3 s each on 4 vCPUs (AMD EPYC), summing to 15 s.", "Its runs, timed or not, include those on the perfect crystal, and the semilocal search for the defect's structures."]}}